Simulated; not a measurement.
{"step": "Ti(CH3)2Cp2* → Ti(cyclo[CCHCHCHCH])(CH3)2(Cp)* + H*", "covered_by": "CH3CH(CH2)CH3*, 5 in the cell, or 2.7 a nm²", "abbreviations": {"CH3CH(CH2)CH3": "isobutyl, C4H9", "Cp": "cyclopentadienyl, C5H5"}, "face": "Al₃Ti(110)", "about": "Part of a network of reactions for the thermal atomic layer deposition of Al3Ti on itself. The slab was cut from the crystal at rev-vdW-DF2's lattice (a = 3.833, c = 8.610 Å), and is 8.1 Å thick, with its lowest 57% of atoms held and Al outermost. In rev-vdW-DF2 it had the lowest surface energy of 23 endings of 9 low-index faces that aren't polar, each in its smallest cell, at chemical potentials midway between those of the film's equilibria with its two neighbouring solids. In rev-vdW-DF2's tests of this slab with Cl, CO and an adatom, a finer k-mesh than the energies' moved an energy of adsorption by up to 0.03 eV (1.9%), a wider cell (where the site was the same) by 0.007 eV (0.5%), and more held layers by 0.07 eV (4.5%), where the percentages are of those energies' mean size.", "method": "Plane-wave PAW DFT in our DFT code. rev-vdW-DF2 made the structures and vibrations, from starts that learned potentials proposed, and r²SCAN+rVV10, optB88-vdW and RPBE are single points on those structures. optB88-vdW is close kin to rev-vdW-DF2, so their agreement shows little. RPBE has no dispersion, so it binds large fragments too weakly, to the slab and to each other. A star marks what is adsorbed. Energies are electronic, with no zero-point energy unless they say so. PET-MAD ran with D3 dispersion. The slab is Al88Ti24, with its lowest 64 atoms held, in a cell of 1.87 nm² by 27.5 Å, with a dipole correction. Its k-mesh is 2×2 shifted for structures and 2×2 shifted for energies, which are extrapolated from a Gaussian smearing of 0.2 eV. Each energy had a search for lower electronic states. rev-vdW-DF2's also tested for a magnet, and the other methods have spin only where it found one. In a bond or a structure the slab's atoms are marked (s) and the layer's (l), and z is from the slab's highest atom under the layer alone. Atoms count as bonded within 1.22 times the sum of their covalent radii plus 0.1 Å, and hollows of different stacking aren't told apart. Wavenumbers are with the slab held still, so by the reduced mass the stretch of a bond to one of its atoms is too low, by up to about half where that atom is much the lighter. The layer is held still too, so the stretch of a heavy atom's bond to one of its light atoms can be several times too low. The layer's copies are spectators, and whatever the equation names is added to them. Every structure has that same count, which stay whole on the slab but are arranged anew, and its energy is taken against the layer alone, as its own search arranged it, which needn't be the lowest way. What is added can squeeze the spectators into the rest of a small cell, which can cost more than on a wide face at this coverage. Only a metal atom that is added, bare or in a complex, may bond to spectators, and not if one of its ligands is their like. Any other bond to one counts as another species, and so as another step. Whether such a layer would form, or last at a process's temperature, isn't tested here. Each reactant and product is at its lowest found, in a cell of its own with the whole layer. But Ti(CH3)2Cp2* was sought by landing the free molecule, so a lower form may lie behind a barrier. A path may pass through such a form, and the values still count from the given one.", "the_layer_alone_in_rev-vdW-DF2": {"copies_by_their_bonds": {"C to 1 Al": 5}}, "search": "The learned potential PET-MAD began 18 scans and 40 guesses with the bonds half made, tried tops in 112 further arrangements of the spectators, and refined the lowest. DFT tried 3 of its lowest paths, and a lower one may exist. Moves between sites, of the spectators too, are taken to be faster than the step.", "known_errors": ["Against 15 barriers of small molecules on Ru, Rh, Ir and NiAl, derived from measurements (three are those of functionals that match molecular beams, one of them RPBE), the mean absolute error was 0.41 eV (46% of the mean size) in rev-vdW-DF2, 0.50 (55%) in r²SCAN+rVV10, 0.35 (39%) in optB88-vdW and 0.16 (18%) in RPBE. On average rev-vdW-DF2 put the 7 from the gas 0.56 eV (77%) too low, the 5 splittings on the surface 0.29 eV (31%) too low and the 3 recombinations 0.28 eV (22%) too high. In rev-vdW-DF2, 29 differences between them of over 0.2 eV (0.87 on average) were 58% off, and 86% had the right sign. So rev-vdW-DF2 missed our pass mark (0.2 eV and 25%, with differences under 50% off and 85% right in sign). RPBE met it. Trends between faces are barely tested. No measured case had a halogen, a precursor or a large ligand, or was on Mo or a silicide.", "In all 26 whole reactions that were checked against tabulated enthalpies (of metal halides, carbonyls and RuO₄), all four methods put the way from the gaseous precursor to the film too far uphill, by a mean 1.6 to 1.9 eV a molecule (47% to 57% of the mean size). Their spread doesn't show this error, and how it's shared among the steps is unknown.", "That check is of clean faces. Among spectators only two values were checked, water's binding among O on Ru and CO's barrier to burning among O on Rh (with 0.44 of a layer, against the measured 0.5), and the mean absolute error was 0.18 eV (20% of the mean size) in rev-vdW-DF2, 0.33 (37%) in r²SCAN+rVV10, 0.18 (21%) in optB88-vdW and 0.27 (30%) in RPBE. These are too few for a pass.", "A lower arrangement may exist. A fragment that is no step's reactant has seldom had such a start.", "Of 161 random states and tops on covered faces, a search twice as long from another seed found one lower by over 0.1 eV for 29 (18%), by 1.12 eV at most, and only a higher one for 25. It found one for 1 of the 2 that had none.", "In 14 random cases with no spin in the narrower cells, VASP's r²SCAN+rVV10 gave the saddles' heights over their two ends within 0.008 eV of this program's on average (1.0% of their mean size), and 0.04 eV at worst."], "outcome": "The top is a saddle that was converged on DFT's forces, with a negative curvature along its mode. DFT relaxations from its two sides gave the structures before and after it. Those could stop at 0.05 eV/Å, so either may be a shelf and no true minimum.", "top_above_the_reactants_eV": {"covered": {"rev-vdW-DF2": 1.68, "r²SCAN+rVV10": 1.71, "optB88-vdW": 1.73, "RPBE": 2.1, "range": "0.42 eV, 23% of their mean size (0.05 eV without RPBE)"}}, "top_above_the_free_molecule_eV": {"covered": {"rev-vdW-DF2": 0.76, "r²SCAN+rVV10": 0.69, "optB88-vdW": 0.52, "RPBE": 3.07, "range": "2.55 eV, 202% of their mean size (0.24 eV without RPBE)", "signs": "agree"}, "clean": {"rev-vdW-DF2": 0.54, "r²SCAN+rVV10": 0.59, "optB88-vdW": 0.49, "RPBE": 1.81}}, "rise_of_the_top_from_the_clean_face_eV": {"rev-vdW-DF2": 0.22, "r²SCAN+rVV10": 0.1, "optB88-vdW": 0.03, "RPBE": 1.25, "range": "1.22 eV, 305% of their mean size (0.19 eV without RPBE)", "signs": "too near zero to tell"}, "rates": {"about": "By transition-state theory, at kT/h over the highest in free energy of the top and the two sides, with no tunnelling, diffusion or count of equivalent paths. Where two fragments meet, a constant is per site, and is to be multiplied by both coverages. The adsorbate's atoms vibrate harmonically on a rigid slab, with imaginary modes and those under 50 cm⁻¹ raised to that, which understates the entropy of what is loosely bound. They leave out the layer's own vibrations and the entropy of its arrangements. The products apart have no energy here, so no rise to them is counted.", "°C": [200, 300, 400], "forward": {"rev-vdW-DF2_zero_point_change_to_the_top_eV": -0.14, "rev-vdW-DF2_prefactor_over_the_top_at_300_°C_per_s": "1.2e+12", "log10_rate_constant_per_s": {"rev-vdW-DF2": [-4.3, -1.4, 0.6], "r²SCAN+rVV10": [-4.7, -1.8, 0.3], "optB88-vdW": [-4.9, -1.9, 0.2], "RPBE": [-8.8, -5.1, -2.5], "range": [4.5, 3.7, 3.1], "range_without_RPBE": [0.6, 0.5, 0.4]}}, "from_the_gas": {"about": "Of an ideal gas that is trapped at every collision, and then either leaves or takes this step, on 15 sites a nm². It assumes a free way to where the path begins, which may be a ready hole in the layer, so the real chance may be orders of magnitude lower.", "collisions_per_site_and_s_at_10_Pa": [5600.0, 5100.0, 4700.0], "log10_chance_per_collision_if_the_way_in_is_free": {"rev-vdW-DF2": [-13.6, -12.2, -11.2], "r²SCAN+rVV10": [-12.8, -11.6, -10.7], "optB88-vdW": [-11.0, -10.1, -9.4], "RPBE": [-38.2, -32.5, -28.5], "range": [27.2, 22.4, 19.1], "range_without_RPBE": [2.6, 2.1, 1.8]}}}, "in_rev-vdW-DF2": {"apart": {"Ti(CH3)2Cp2*": "C to 1 Al"}, "along_the_path": {"before": {"eV_against_the_top_on_the_structures_mesh": -1.38, "parting_C26–H27_Å": 1.09, "bonded": "C to 1 Al"}, "top": {"eV_against_the_top_on_the_structures_mesh": 0.0, "parting_C26–H27_Å": 1.21, "bonded": "C to 1 Al (×2); H to 2 Al"}, "after": {"eV_against_the_top_on_the_structures_mesh": -1.29, "parting_C26–H27_Å": 2.48, "bonded": "C to 1 Al (×2); H to 2 Al and 1 Ti"}}, "at_the_top": {"bonds_to_the_slab_Å": {"C2–Al(s)": [2.11], "C26–Al(s)": [2.25], "H27–Al(s)": [1.94, 2.02]}, "own_bonds_Å": {"Ti1–C2": 2.38, "Ti1–C6": 2.17, "Ti1–C10": 2.41, "Ti1–C12": 2.41, "C10–C12": 1.42, "Ti1–C14": 2.39, "C12–C14": 1.41, "Ti1–C16": 2.36, "C14–C16": 1.42, "Ti1–C18": 2.38, "C10–C18": 1.41, "C16–C18": 1.42, "Ti1–C20": 2.34, "Ti1–C22": 2.39, "C20–C22": 1.42, "Ti1–C24": 2.5, "C22–C24": 1.41, "Ti1–C26": 2.59, "C24–C26": 1.44, "C26–H27": 1.21, "Ti1–C28": 2.39, "C20–C28": 1.42, "C26–C28": 1.45}, "bader_charge_e": -0.76, "bader_charges_e": {"Ti1": 1.66, "C2": -0.72, "C6": -0.37, "C10": -0.14, "C12": -0.13, "C14": -0.1, "C16": -0.15, "C18": -0.13, "C20": -0.14, "C22": -0.11, "C24": -0.13, "C26": -0.47, "C28": -0.17}, "work_function_eV": {"the_layer_alone": 4.25, "with_it": 3.63}, "wavenumbers_cm-1": "123i 47 58 70 78 83 111 113 183 192 201 222 248 255 269 287 300 324 327 356 387 402 470 517 535 568 595 597 676 689 708 726 763 800 803 812 816 825 829 833 837 845 851 887 899 904 913 1009 1016 1019 1031 1056 1057 1062 1105 1121 1133 1182 1252 1282 1310 1350 1365 1369 1372 1398 1399 1403 1407 1430 1437 1575 2874 2932 3008 3025 3037 3123 3126 3127 3135 3138 3140 3145 3162 3165 3167", "to_the_nearest_spectators_Å": ["H25–H(l) 1.99", "H29–H(l) 1.99", "H4–H(l) 2.00"], "structure_Å": "Ti1 0.00 0.00 3.87; C2 0.80 -1.08 1.91; H3 -0.26 -1.34 1.97; H4 1.48 -1.73 2.46; H5 1.05 0.00 1.95; C6 -0.92 -1.77 4.73; H7 -1.72 -2.13 4.07; H8 -0.16 -2.55 4.83; H9 -1.36 -1.58 5.72; C10 2.30 0.64 4.16; H11 2.92 0.86 3.29; C12 2.15 -0.63 4.77; H13 2.62 -1.56 4.46; C14 1.25 -0.49 5.85; H15 0.93 -1.28 6.53; C16 0.83 0.87 5.90; H17 0.14 1.30 6.63; C18 1.50 1.56 4.86; H19 1.40 2.62 4.63; C20 -1.44 1.83 4.15; H21 -1.29 2.46 5.02; C22 -2.28 0.68 4.08; H23 -2.86 0.26 4.89; C24 -2.23 0.20 2.76; H25 -2.80 -0.64 2.37; C26 -1.39 1.05 1.95; H27 -1.98 1.60 1.05; C28 -0.84 2.01 2.88; H29 -0.20 2.84 2.59; Al(s) 1.14 -1.30 -0.17; Al(s) -0.96 0.53 -0.20; Al(s) -3.18 2.20 -0.46; H(l) -2.34 -2.56 2.12; H(l) 1.75 2.73 2.23; H(l) 3.41 -2.25 2.43"}}, "notes": ["In RPBE the reactant lies above the free molecule at this structure, so barriers and rates from that state mean little there."], "doubts": ["Some of these results are doubtful; see the notes after them."], "notes_on_the_results": {"doubts": ["Ti(CH3)2Cp2* had the program's warning on its electronic state: unconfirmed state.", "In rev-vdW-DF2 1 of 5 starts of Ti(CH3)2Cp2* didn't stay as they were. The lowest of those became Ti(CH3)Cp2* + CH3*, 0.57 eV above the given state, which may be short-lived.", "On PET-MAD 20 of 56 starts of Ti(CH3)2Cp2* broke up, so it may split where it reaches the slab, as most of those starts put it in a ready hole in the layer. Its state is only the lowest that stayed whole."]}, "run_times": ["a search for a fragment's layers with the learned potential PET-MAD (268 atoms): 9,400 s on 16 vCPUs (Intel Xeon).", "anneals by molecular dynamics, and relaxations with a learned potential, and not DFT (177 atoms): 71 s on one shared H100.", "relaxations with a learned potential, and not DFT (177 atoms): 2 s on one shared H100.", "rev-vdW-DF2 relaxation of a slab in our DFT code, 4 runs (177 atoms): 157 to 555 s each on 16 vCPUs (AMD EPYC, Intel Xeon).", "rev-vdW-DF2 single point on a slab in our DFT code, with a search for lower electronic states, 3 runs (177 to 206 atoms): 57 to 434 s each on 16 vCPUs (AMD EPYC, Intel Xeon).", "a search for a fragment's poses with the learned potential PET-MAD (141 atoms): 1,487 s on 16 vCPUs (AMD EPYC).", "a search for a step's saddles with the learned potential PET-MAD, 2 runs (141 to 206 atoms): 2,762 to 5,784 s each on 16 vCPUs (AMD EPYC, Intel Xeon).", "a search for a fragment's poses among spectators with the learned potential PET-MAD (206 atoms): 1,340 s on 16 vCPUs (AMD EPYC).", "rev-vdW-DF2 search for a saddle and its ends in our DFT code, with the learned potential PET-MAD choosing the steps (206 atoms): 1,816 s on 16 vCPUs (AMD EPYC).", "r²SCAN+rVV10 single point on a slab in our DFT code, with a search for lower electronic states, 2 runs (177 to 206 atoms): 123 to 464 s each on 16 vCPUs (AMD EPYC, Intel Xeon).", "optB88-vdW single point on a slab in our DFT code, with a search for lower electronic states, 2 runs (177 to 206 atoms): 42 to 164 s each on 16 vCPUs (AMD EPYC, Intel Xeon).", "RPBE single point on a slab in our DFT code, with a search for lower electronic states, 2 runs (177 to 206 atoms): 37 to 38 s each on 16 vCPUs (AMD EPYC).", "rev-vdW-DF2 force constants of an adsorbate by finite differences in our DFT code, 5 runs (206 atoms): 717 to 2,540 s each on 16 vCPUs (AMD EPYC, Intel Xeon)."]}